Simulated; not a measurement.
{"formula": "Ba4GaSb4", "space_group": "P4_2/nmc", "property": "Bader charges", "method": {"name": "r²SCAN+rVV10, with Bader's analysis of the density", "program": "our DFT code", "known_error": "In our tests on over 100 crystals, our DFT code's and VASP's mean charges of an element differed by 0.01 e in the median, and by about 0.3 e at most, in perchlorates, where our DFT code's match a calculation with all the electrons."}, "notes": ["A Bader charge is not an oxidation state: in a salt it's usually smaller, and in an alloy it also counts how the atoms share the space.", "Our own script averages the atoms' charges, and gives any maximum of the density on a bond between two like atoms of a non-metal or metalloid to those atoms.", "Electrons between the atoms, as in an electride, count as an atom's unless the density has a maximum there.", "The values leave out spin–orbit coupling."], "structure": {"origin_choice": 2, "cell": {"a": 9.941, "c": 7.161}, "sites": [["Ba", "8g", 0.25, 0.0136, 0.5507], ["Ga", "2a", 0.75, 0.25, 0.75], ["Sb", "8g", 0.25, 0.5194, 0.0459]], "relaxed_in": "r²SCAN+rVV10", "starting_structure": "a calculated one from the Alexandria database"}, "values": {"mean_charges_e": {"Ba": 1.31, "Ga": 0.12, "Sb": -1.33}, "mean_basin_volumes_Å3": {"Ba": 30.9, "Ga": 18.7, "Sb": 52.9}}, "ground_state": {"method": "r²SCAN+rVV10", "program": "our DFT code", "energy_above_hull_meV_per_atom": 47, "magnetic_order": "none"}, "run_times": {"this_property": ["Our DFT code, r²SCAN+rVV10 single point with Bader charges (18 atoms, 175 k-points): 27 s on 16 vCPUs (AMD EPYC)."]}}